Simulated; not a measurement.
{"formula": "C19H13CoNO5", "space_group": "C2/c", "property": "orbital make-up of the electronic states", "method": {"name": "r²SCAN+rVV10, with Löwdin's projections of the states", "program": "our DFT code", "known_error": "In our tests on 61 crystals, our DFT code and VASP agreed within 0.05 eV on a centre and 1 point on a share nine times in ten, but another choice of orbitals often changes a share by 10 to 60% of itself, and typically moves a centre by 0.1 eV, or by 0.3 for an early metal's d and 0.7 for a metal's p."}, "notes": ["Our DFT code projects the states on free atoms' orbitals, made orthogonal by Löwdin's method, and our own script averages over energy, so counts and shares are approximate.", "A shell's centre is the mean energy of the middle 80% of its filled states, over all its element's atoms, and its marks are the means around their 10% and 90% points. Its count includes its share of the bonds, so a formally empty shell has one too.", "Energies are from the valence-band top, and states are counted down to −12 eV. A shell may have gaps between its marks, so its centre is a mean and needn't be a level. Weight in a distant band can pull a mark far out, and the centre too.", "The shares of the highest filled and the lowest empty state are means over any states that are degenerate with them. Those within 0.3 eV can differ, since a flatter band nearby can outweigh that state.", "The rest of the states lies in shells that aren't named, such as most elements' outer s, or in no orbital, as between the atoms. Most metals' empty p shells aren't projected on, so their neighbours' counts and shares take in part of that weight.", "The remaining notes are on the crystal's structure and ground state.", "Without a U, the gap in r²SCAN+rVV10 of a compound with moments on an open d shell can be several times too narrow.", "r²SCAN+rVV10 can choose the wrong magnetic order, or give one to a crystal that really has none."], "caution": "Some of these results are doubtful; see the notes after them.", "structure": {"cell": {"a": 12.886, "b": 17.83, "c": 7.105, "beta": 116.73}, "sites": [["N", "4e", 0, 0.132, 0.25], ["H", "4e", 0, 0.5882, 0.25], ["H", "8f", 0.0744, 0.2316, 0.6623], ["H", "8f", 0.1735, 0.1334, 0.3293], ["H", "8f", 0.1771, 0.3822, 0.2934], ["H", "8f", 0.1777, 0.4826, 0.7997], ["H", "8f", 0.182, 0.2729, 0.326], ["H", "8f", 0.1628, 0.3581, 0.762], ["Co", "4a", 0, 0, 0], ["C", "4e", 0, 0.2877, 0.25], ["C", "4e", 0, 0.3701, 0.25], ["C", "4e", 0, 0.5274, 0.25], ["C", "8f", 0.0995, 0.169, 0.296], ["C", "8f", 0.0991, 0.4106, 0.2767], ["C", "8f", 0.1005, 0.246, 0.2929], ["C", "8f", 0.0992, 0.4883, 0.2777], ["C", "8f", 0.143, 0.103, 0.8778], ["C", "8f", 0.1518, 0.24, 0.8096], ["C", "8f", 0.2007, 0.1784, 0.9415], ["C", "8f", 0.2006, 0.3109, 0.867], ["O", "4e", 0, 0.0572, 0.25], ["O", "8f", 0.0997, 0.0874, 0.6846], ["O", "8f", 0.1409, 0.0626, 0.0218]], "relaxed_in": "r²SCAN+rVV10", "starting_structure": "a measured one from the Crystallography Open Database"}, "values": {"filled_shells": {"N 2p": {"electrons_per_atom": 2.2, "centre_eV": -7.85, "lower_mark_eV": -10.0, "upper_mark_eV": -3.1}, "H 1s": {"electrons_per_atom": 0.7, "centre_eV": -7.11, "lower_mark_eV": -10.7, "upper_mark_eV": -4.3}, "Co 3d": {"electrons_per_atom": 7.2, "centre_eV": -1.85, "lower_mark_eV": -5.0, "upper_mark_eV": -0.1}, "C 2p": {"electrons_per_atom": 2.6, "centre_eV": -5.99, "lower_mark_eV": -10.1, "upper_mark_eV": -2.4}, "O 2p": {"electrons_per_atom": 4.7, "centre_eV": -4.63, "lower_mark_eV": -8.7, "upper_mark_eV": -2.0}}, "shares_within_0.3_eV_of_the_valence_band_top_percent": {"Co 3d": 88, "O 2p": 7, "C 2p": 3, "the rest": 1}, "shares_within_0.3_eV_of_the_conduction_band_bottom_percent": {"C 2p": 72, "N 2p": 15, "Co 3d": 5, "O 2p": 4, "the rest": 4}, "shares_of_the_highest_filled_state_percent": {"Co 3d": 85, "O 2p": 10, "C 2p": 4, "the rest": 1}, "shares_of_the_lowest_empty_state_percent": {"C 2p": 73, "N 2p": 14, "Co 3d": 6, "O 2p": 3, "the rest": 4}}, "ground_state": {"method": "r²SCAN+rVV10", "program": "our DFT code", "energy_above_hull_meV_per_atom": 227, "magnetic_order": "antiferromagnetic"}, "notes_on_the_results": {"notes": ["What a shell has below the lowest energy that is counted, as in the 2s bands of N, O and F, is left out, so its count can be short. That limit may run through a band here, so the marks and centres of N 2p, H 1s and C 2p may depend on it."]}, "run_times": {"this_property": ["Our DFT code, r²SCAN+rVV10 single point with density of states (78 atoms, 36 k-points, 324-point k-mesh for the density of states, spin-polarised): 10 min on 16 vCPUs (AMD EPYC)."]}}